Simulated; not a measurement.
{"what": "Modifying a surface, as before an etch: NH₂ replaced by Br, on β-Si₃N₄(10-10) with 4.5 NH₂ and 4.5 NH per nm²", "coverage": "1 exchange in the cell, which is 0.8 per nm², or 1/6 for each (1×1) cell of the unreconstructed face", "series": "The coverage changes, through 1, 2, 4 and 6 in the cell.", "method": "Plane-wave PAW DFT in our DFT code, with a smooth cutoff centred on 570 eV, a Γ-centred 2×2 mesh, a dipole correction, and Gaussian smearing of 0.02 eV, extrapolated to zero. Slabs and gases were relaxed in r²SCAN+rVV10. RPBE, rev-vdW-DF2 and HSE06 are single points on the r²SCAN+rVV10 structures and lattice, and of those only rev-vdW-DF2 has dispersion. The cell keeps the untreated lattice, so a modified layer can be strained. Energies have no zero-point, thermal or spin–orbit terms, and none is a barrier. Each slab's energy had a search for lower electronic states, spin-polarised ones included (a lighter one in HSE06). Each gas is the lowest of a few shapes, in each functional's own lowest spin, which needn't be the measured ground state.", "starting_surface": "H₃₀N₅₄Si₃₆, over 132.4 Å². The slab was cut from the bulk crystal, with six planes of Si. Its lowest layers are held at the bulk's places, and their cut bonds are capped with H. Its top was annealed with the learned potential PET-MAD-S 1.6, and r²SCAN+rVV10 then chose among several forms.", "search": "Basin hopping with short anneals, on the learned potentials PET-MAD-XS and PET-MAD-S (1.6), which have no spin, tried 4,011 structures, with the added atoms on the surface, in its bonds and beneath it. The lowest structures with other added elements were also tried here, first on a learned potential. The surface's own atoms could move, but none was added or lost beyond the exchange, which fixes only the net composition. A structure didn't count if a molecule had come off (but for a hydride that hydrogen bonds hold), if two like added atoms had bonded, if one lay among the held atoms, or if it stood over 6 Å above the starting top. DFT calculated 9 of them and relaxed 9, with PET-MAD-S choosing the optimiser's steps. The lowest in this cell needn't be the real surface's form, nor one that it can reach.", "known_errors": "This surface's values haven't been checked against measurements. On elemental metals, r²SCAN+rVV10 overbound 14 measured adatoms by a mean 12% of their bonds (0.41 eV), and RPBE erred by 5%. Against nine measured enthalpies of reactions among main-group gases, the bare electronic energies were off by a mean 2% (0.16 eV) in r²SCAN+rVV10, 8% in RPBE, 5% in rev-vdW-DF2 and 2% in HSE06. Against four of tungsten's fluorides, which also lack spin–orbit coupling, r²SCAN+rVV10 overbound by a mean 7% (0.9 eV). Removal energies haven't been checked against measurements, and aren't etch rates. They can jump by several eV between coverages, with how well the hole heals. Of about 1,600 whose remaining atoms another calculation also reached, a fifth were over 10% lower with the rest in its lowest known form. RPBE's removal energies can be far below the others'. In one test each on Si, TiN and HfO₂, relaxing the slabs in RPBE at its own volume raised them by 1, 5 and 19% (up to 0.65 eV), which closed under a fifth of that difference. A second search, twice as hard and from another seed, ended over 0.05 eV a cell above or below the first in 3 of 78 plain overlayers, and in 33 of 76 rebuilt layers. Those 33 differed by a median 3% of the mean reaction energy (0.04 eV), and four by over 10%. On the same structures and one k-point, VASP differed from our DFT code by a mean 0.7% in both 173 reaction energies (0.01 eV) and 100 removal energies (0.03 eV).", "lowest_structure_in_r²SCAN+rVV10": "The added atoms lie on the surface, and break none of its back bonds.", "reaction_energies_eV (negative is downhill)": [{"reaction": "NH₂(surface) + HBr(g) → Br(surface) + NH₃(g)", "mean_from_the_starting_surface": {"r²SCAN+rVV10": -0.24, "RPBE": -0.2, "rev-vdW-DF2": -0.21, "HSE06": -0.22}, "methods_on_its_sign": "they agree"}, {"reaction": "NH₂(surface) + 1/2 Br₂(g) → Br(surface) + 1/2 N₂(g) + H₂(g)", "mean_from_the_starting_surface": {"r²SCAN+rVV10": 0.23, "RPBE": 0.13, "rev-vdW-DF2": 0.19, "HSE06": 0.34}, "methods_on_its_sign": "they agree"}], "the_modified_layer": {"about": "All in r²SCAN+rVV10, as means over each group. For the surface's own atoms, two numbers are the values before and after the modification. Bonds are judged by distance. A back bond joins two of the starting surface's atoms, other than H and terminal groups, and counts as broken once it's 25% longer or another atom has gone into it. ICOHP (more negative for a stronger covalent bond, and not a bond energy) and the bond order ICOBI come from our DFT code's own, still provisional projection, and compare only between bonds of the same elements. Bader's charges are left out where their basins are in doubt. Löwdin's depend on the projection, and show only trends.", "added_atoms": [{"atoms": "1 Br, bonded to 1 Si", "height_over_those_Å": 2.3, "Bader_charge_e": -0.76, "Löwdin_charge_e": -0.3, "Br–Si": {"length_Å": 2.304, "ICOHP_eV": -5.64, "ICOBI": 0.75}}], "lowest_and_highest_added_atom_over_the_starting_top_Å": [0.02, 0.02], "mean_distance_to_the_nearest_like_added_atom_Å": {"Br": 11.56}, "the_surface's_atoms": [{"atoms": "1 Si, bonded to 1 Br of the added atoms", "rise_Å": -0.06, "Bader_charge_e": [3.21, 3.11], "change_of_Löwdin_charge_e": -0.14, "back_bonds_an_atom": {"before": 3.0, "kept": 3.0}, "kept_back_bonds": {"to": "N", "length_Å": [1.733, 1.715], "ICOHP_eV": [-8.15, -8.33], "ICOBI": [0.793, 0.848]}}], "broken_back_bonds_in_the_cell": 0}, "levels_eV": {"about": "The edges are the highest filled and lowest empty levels on the mesh, from the vacuum over the top face. The whole slab's are often states of its untreated back, so the upper half's take only levels with a third or more of their weight above about the starting slab's middle, and can jump by 1 eV or more as a level crosses that share. They are a thin slab's, which may be surface states, and aren't the bulk's ionisation energy or electron affinity.", "edges": {"r²SCAN+rVV10": {"before": {"whole_slab": [-4.79, -0.71], "upper_half": [-4.79, -0.71]}, "after": {"whole_slab": [-5.15, -0.88], "upper_half": [-5.15, -0.88]}}, "HSE06": {"before": {"whole_slab": [-5.43, -0.76], "upper_half": [-5.43, -0.76]}, "after": {"whole_slab": [-5.79, -0.89], "upper_half": [-5.79, -0.89]}}}, "rise_of_the_vacuum_level_over_the_held_atoms'_potential": {"r²SCAN+rVV10": 0.4, "RPBE": 0.39, "rev-vdW-DF2": 0.38, "HSE06": 0.4}}, "other_structures": {"others_that_r²SCAN+rVV10_relaxed_to_within_0.01_to_0.2_eV_a_cell": 5}, "structure": {"about": "Relaxed in r²SCAN+rVV10, in Cartesian Å, and without its 60 deepest atoms.", "cell": [[11.558, 0.0, 0.0], [-1.572, 11.451, 0.0], [0.0, 0.0, 29.0]], "added": ["Br 7.88 3.40 11.09"], "others": ["H 6.09 5.65 11.13", "H 10.45 1.85 11.12", "H 2.03 9.44 11.06", "H -0.10 11.34 11.04", "H 2.64 7.48 11.03", "H 4.01 6.51 10.99", "H 9.82 11.18 10.96", "H 0.39 9.22 10.96", "H 9.06 1.05 10.86", "H 5.30 4.26 10.85", "N 3.54 7.32 10.60", "N -0.86 10.88 10.56", "N 1.29 8.98 10.55", "N 5.42 5.21 10.52", "N 10.00 1.19 10.51", "H 7.22 8.67 9.19", "H 0.06 4.84 9.19", "H 9.44 6.74 9.18", "H 2.27 2.92 9.17", "H 5.07 10.53 9.16", "H 4.52 0.95 9.12", "Si 3.52 7.32 8.90", "Si -0.85 11.10 8.85", "Si 1.33 9.19 8.84", "Si 5.67 5.37 8.83", "Si 10.08 1.53 8.82", "Si 7.90 3.48 8.79", "N 9.52 3.12 8.37", "N 5.15 6.94 8.37", "N 7.32 5.04 8.37", "N 0.15 1.22 8.36", "N 2.94 8.86 8.35", "N 0.76 10.76 8.34", "N 4.15 1.41 8.31", "N 4.75 10.96 8.31", "N 9.13 7.15 8.31", "N -0.23 5.24 8.30", "N 1.96 3.33 8.30", "N 6.94 9.06 8.30", "N 6.82 2.29 8.18", "N 2.46 6.13 8.16", "N 9.62 9.94 8.15", "N 0.25 8.03 8.15", "N 4.63 4.19 8.13", "N 9.00 0.38 8.13", "Si 0.82 6.46 7.68", "Si 10.18 8.36 7.68", "Si 2.99 4.55 7.67", "Si 7.37 0.71 7.67", "Si 5.18 2.63 7.67", "Si 7.99 10.26 7.67", "Si 6.04 7.98 7.31", "Si 10.43 4.17 7.31", "Si 8.24 6.09 7.31", "Si 1.06 2.26 7.31", "Si 3.85 9.89 7.30", "Si 3.24 0.35 7.30"]}, "run_times": ["r²SCAN+rVV10 relaxation of the starting surface in our DFT code, with other functionals' single points (120 atoms): 302 s on 16 vCPUs (AMD EPYC).", "r²SCAN+rVV10 relaxations of a gas in our DFT code, with other functionals' single points, 5 runs (2 to 4 atoms): 29 to 321 s each on 8 vCPUs (AMD EPYC).", "r²SCAN+rVV10 relaxations with the treatment undone, in our DFT code (120 atoms): 670 s on 16 vCPUs (AMD EPYC).", "HSE06 single points in our DFT code, from r²SCAN+rVV10's states, 2 runs (118 to 120 atoms): 30 to 35 s each on one H100.", "basin hopping on the learned potentials PET-MAD-XS and PET-MAD-S (1.6), 2 runs (118 atoms): 1,132 to 1,477 s each on 16 vCPUs (AMD EPYC).", "r²SCAN+rVV10 relaxations of a coverage's candidates in our DFT code, with other functionals' single points (118 atoms): 1,528 s on 16 vCPUs (AMD EPYC).", "relaxations with a learned potential, and not DFT (118 atoms): 1 s on one shared H100.", "a look for atoms to remove, on the learned potential PET-MAD-S (1.6): 1 s on 16 vCPUs (AMD EPYC)."]}